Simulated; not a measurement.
{"formula": "HfPdPtAl", "space_group": "F-43m", "property": "relaxed structure and formation energy", "method": {"name": "r²SCAN", "program": "dft", "known_error": "On alloys and other crystals with few anions or none in our tests, it missed measured formation enthalpies by 0.05 eV per atom and volumes by 1.5% on average. Its competing phases and elements may have used any of our builds. Put on one zero, their energies agreed within 0.13 meV per atom in nine of ten, but about one magnetic run in fifty ended in another state."}, "notes": ["A learned potential took the relaxation's first steps, and DFT finished it. No distortion of lower symmetry was looked for, except any that an order of spins or orbitals brings, so the crystal may be unstable against one.", "The values with spin–orbit coupling rest on a further run, with no atom moved. All the others leave it out.", "The hull is built from a list of measured and predicted phases of these elements, in the same method. Most of those were relaxed by a learned potential and then loosely by DFT, which in a few left the potential's cell as it was.", "In our tests the cohesive energies of 22 transition metals missed by 0.4 eV per atom on average, and a compound carries its elements' errors in proportion.", "The states at the Fermi level are averaged over about 0.1 eV.", "The formation energy is relative to hcp Hf, fcc Pd (ferromagnetic in r²SCAN, unlike the real metal; the moments lower that metal by about 10 meV per Pd atom), fcc Pt and fcc Al.", "Our list of phases has no other structure of this formula, so none was compared."], "values": {"formation_energy_eV_per_atom": -0.993, "energy_above_hull_meV_per_atom": 81, "cohesive_energy_eV_per_atom": 5.93, "band_gap_eV": 0.0, "states_at_fermi_level_per_eV_per_atom": 0.49, "unenhanced_sommerfeld_coefficient_mJ_per_K2_per_mol_of_atoms": 1.16, "density_g_per_cm3": 12.86, "volume_Å3_per_atom": 16.36, "magnetic_order": "none", "formation_energy_with_spin_orbit_eV_per_atom": -0.987, "band_gap_with_spin_orbit_eV": 0.0, "states_at_fermi_level_with_spin_orbit_per_eV_per_atom": 0.49, "dimensions_of_bonding": 3, "is_polar": false, "nearest_neighbours_Å": {"Hf–Pd": 2.77, "Hf–Pt": 2.77, "Pd–Al": 2.77}, "neighbours": {"Hf": "4 Pd at 2.77 Å, 4 Pt at 2.77 Å and 6 Al at 3.20 Å", "Pd": "4 Al at 2.77 Å, 4 Hf at 2.77 Å and 6 Pt at 3.20 Å", "Pt": "4 Hf at 2.77 Å, 4 Al at 2.77 Å and 6 Pd at 3.20 Å", "Al": "4 Pd at 2.77 Å, 4 Pt at 2.77 Å and 6 Hf at 3.20 Å"}, "lowest_mixture_of_other_formulas": [{"formula": "PdAl", "space_group": "P2_13", "share_of_atoms": 0.5, "formation_energy_eV_per_atom": -0.926, "structure_is_from": "the Materials Project"}, {"formula": "HfPt", "space_group": "Cmcm", "share_of_atoms": 0.5, "formation_energy_eV_per_atom": -1.221, "structure_is_from": "the Materials Project"}], "energy_above_that_mixture_meV_per_atom": 81}, "structure": {"cell": {"a": 6.397}, "sites": [["Hf", "4a", 0, 0, 0], ["Pd", "4c", 0.25, 0.25, 0.25], ["Pt", "4d", 0.75, 0.75, 0.75], ["Al", "4b", 0.5, 0.5, 0.5]], "relaxed_in": "r²SCAN", "before_relaxation": {"source": "a calculated one from the Open Quantum Materials Database", "space_group": "F-43m", "cell": {"a": 6.428}, "sites": [["Hf", "4a", 0, 0, 0], ["Pd", "4c", 0.25, 0.25, 0.25], ["Pt", "4d", 0.75, 0.75, 0.75], ["Al", "4b", 0.5, 0.5, 0.5]]}}, "notes_on_the_results": {"notes": ["No lower state came from starting with parallel or opposed spins."]}, "run_times": {"relaxation_and_ground_state": ["The learned potential PET-MAD, first guess at the structure, which DFT may not use (4 atoms): 13 s on 4 vCPUs (AMD EPYC).", "r²SCAN single point, 7 runs: from 5 s (4 atoms, 8×8×8 k-mesh, light settings) to 17 s (8 atoms, 256 k-points, spin-polarised, light settings) on 4 vCPUs (AMD EPYC), summing to 64 s.", "r²SCAN relaxation, 2 runs (4 atoms, 4 steps): 9 s (8×8×8 k-mesh) and 17 s (15×15×15 k-mesh) on 4 vCPUs (AMD EPYC).", "r²SCAN single point with band energies (4 atoms, 9×9×9 k-mesh, bands at 132 k-points): 10 s on 4 vCPUs (AMD EPYC).", "r²SCAN single point with density of states (4 atoms, 13×13×13 k-mesh): 11 s on 4 vCPUs (AMD EPYC).", "r²SCAN+SOC single point with density of states (4 atoms, 13×13×13 k-mesh): 14 s on 16 vCPUs (AMD EPYC).", "Together these used 12 vCPU-minutes."]}}